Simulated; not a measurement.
{"formula": "MgIn2", "space_group": "C2/m", "property": "electric field gradients and quadrupole couplings", "method": {"name": "r²SCAN", "program": "dft", "known_error": "In our tests on 74 crystals, 83 quadrupole couplings of various elements lay typically 10% from the measured ones, and within 25% four times in five, though small ones can be far off."}, "notes": ["The gradients are for atoms at rest. Vzz is the tensor's principal value of largest size. A coupling is the size of eQVzz/h, for the isotope's tabulated quadrupole moment Q (Stone, IAEA, INDC(NDS)-0833, 2021). A site's number counts its element's sites in the structure's order.", "Spin–orbit coupling is left out, which can move the gradients at and beside In. In our tests it moved some heavy elements' by next to nothing, and Bi's in Bi₂Se₃ by over half."], "caution": "Some of these results are doubtful; see the notes after them.", "structure": {"cell": {"a": 12.505, "b": 3.336, "c": 7.342, "beta": 108.26}, "sites": [["Mg", "4i", 0.0312, 0, 0.2999], ["In", "4i", 0.3195, 0, 0.363], ["In", "4i", 0.364, 0, 0.9637]], "relaxed_in": "r²SCAN", "starting_structure": "a calculated one from the Alexandria database"}, "values": {"sites": {"Mg": {"Vzz_1e21_V_per_m2": 0.43, "asymmetry": 0.01, "isotope": "25Mg", "quadrupole_coupling_size_MHz": 2.08, "highest_NQR_line_MHz": 0.624}, "In1": {"Vzz_1e21_V_per_m2": -3.96, "asymmetry": 0.46, "Vzz_axis": "at 33° to its shortest bond (to Mg)", "isotope": "115In", "quadrupole_coupling_size_MHz": 73.9, "highest_NQR_line_MHz": 12.1}, "In2": {"Vzz_1e21_V_per_m2": -5.53, "asymmetry": 0.12, "Vzz_axis": "at 49° to its shortest bond (to Mg)", "isotope": "115In", "quadrupole_coupling_size_MHz": 103, "highest_NQR_line_MHz": 17.2}}}, "ground_state": {"method": "r²SCAN", "program": "dft", "energy_above_hull_meV_per_atom": 51, "magnetic_order": "none"}, "notes_on_the_results": {"notes": ["By Löwdin's projections, In1's p orbital along the axis of Vzz holds 0.83 electrons, and the two across it 0.71 each on average; In2's p orbital along the axis of Vzz holds 0.83 electrons, and the two across it 0.68 each on average. These counts move charge from anions to cations, so they compare only between sites with like neighbours, and to about 0.03 electron. In our tests an imbalance of under 0.2 electron followed the gradient poorly.", "At Mg, a coarser mesh of k-points may change the gradient by up to a quarter, or by 0.04 × 10²¹ V/m² where it is small.", "The remaining notes are on the crystal's structure and ground state.", "Another structure of this formula, one built by analogy with a form of MgAl₂, in space group I4_1/amd, lies 32 meV per atom below the crystal."]}, "run_times": {"this_property": ["r²SCAN single point with electric field gradients, 2 runs (6 atoms): 13 s (1,344 k-points) and 17 s (2,695 k-points) on 16 vCPUs (AMD EPYC).", "r²SCAN single point (6 atoms, 750 k-points): 8 s on 16 vCPUs (AMD EPYC).", "Together these used 10 vCPU-minutes."]}}